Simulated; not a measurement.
{"formula": "La2Fe3Co", "space_group": "R-3m", "property": "plasma frequency and Fermi velocity", "method": {"name": "r²SCAN", "program": "The DFT code and BoltzTraP2 26.3.1", "known_error": "In our tests on 28 metals, its plasma frequencies missed the measured ones by 13% in the median and were mostly too high, most of all in the magnets Fe and FeSn, at 1.7 and 2.6 times the measured."}, "notes": ["BoltzTraP2 interpolated the bands from 489 irreducible k-points. The sums over the Fermi surface are at 300 K, without spin–orbit coupling. The plasma frequency is Drude's, unscreened. All electrons are taken to have one mean free path λ, which isn't calculated. Correlations that make electrons heavier are left out.", "These are the figures of the magnetic order that is given, and can change much with that order.", "The remaining notes are on the crystal's structure and ground state.", "r²SCAN puts the magnetic metals Cr, Fe and Co too low in energy beside many of their compounds, so one that has been made can seem unstable, most of all where that element is among its competing phases.", "r²SCAN can give a metal moments that are too large, or that the real one lacks, and can choose the wrong order."], "values": {"plasma_frequency_eV": 3.48, "rms_fermi_velocity_1e5_m_per_s": 3.05, "resistivity_times_mean_free_path_1e-16_ohm_m2": 13.4, "lowest_plasma_frequency_eV": 3.42, "highest_plasma_frequency_eV": 3.61, "resistivity_times_mean_free_path_along_best_axis_1e-16_ohm_m2": 12.3, "resistivity_times_mean_free_path_along_worst_axis_1e-16_ohm_m2": 14.0, "spin_polarisation_of_current_percent": -8}, "structure": {"cell": {"a": 5.301, "c": 13.108}, "sites": [["La", "6c", 0, 0, 0.3739], ["Co", "3a", 0, 0, 0], ["Fe", "9d", 0.5, 0, 0.5]], "relaxed_in": "r²SCAN", "starting_structure": "a guess, made by putting other elements into a known structure and scaling its cell"}, "ground_state": {"method": "r²SCAN", "program": "dft", "energy_above_hull_meV_per_atom": 271, "magnetic_order": "ferromagnetic"}, "notes_on_the_results": {"notes": ["The plasma frequency is 3.42 eV in the ab plane and 3.61 along c, with a root mean square of 3.48.", "The resistivity times λ is 14.0 × 10⁻¹⁶ Ω m² in the ab plane and 12.3 along c, with a harmonic mean of 13.4.", "The mean plasma frequency is 2.36 eV for the majority spin and 2.56 eV for the minority spin, which add in squares. In these sums the two spins have 0.20 and 0.69 states per eV and atom, with root-mean-square velocities of 4.39 and 2.54 × 10⁵ m/s. With one relaxation time, the current's spin polarisation is 8%, in favour of the minority spin."]}, "run_times": {"this_property": ["r²SCAN single point with band energies, 5 runs (6 atoms, 1,024 k-points, spin-polarised): from 15 s (bands at 85 k-points) to 26 s (bands at 489 k-points) on 16 vCPUs (AMD EPYC), summing to 1.7 min.", "BoltzTraP2, band interpolation and Boltzmann transport, 3 runs (6 atoms): from 7 s (11 bands, 198 irreducible k-points) to 10 s (12 bands, 489 irreducible k-points) on 4 vCPUs (AMD EPYC), summing to 25 s.", "Together these used 28 vCPU-minutes."]}}